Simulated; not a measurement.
{"formula": "Y2SnGe2", "space_group": "Cmmm", "property": "plasma frequency and Fermi velocity", "method": {"name": "r²SCAN", "program": "The DFT code and BoltzTraP2 26.3.1", "known_error": "In our tests on 28 metals, its plasma frequencies missed the measured ones by 13% in the median and were mostly too high, most of all in the magnets Fe and FeSn, at 1.7 and 2.6 times the measured."}, "notes": ["BoltzTraP2 interpolated the bands from 5313 irreducible k-points. The sums over the Fermi surface are at 300 K, without spin–orbit coupling. The plasma frequency is Drude's, unscreened. All electrons are taken to have one mean free path λ, which isn't calculated. Correlations that make electrons heavier are left out."], "structure": {"cell": {"a": 3.911, "b": 14.65, "c": 4.12}, "sites": [["Y", "4i", 0, 0.1341, 0], ["Sn", "2c", 0.5, 0, 0.5], ["Ge", "4j", 0, 0.3061, 0.5]], "relaxed_in": "r²SCAN", "starting_structure": "a calculated one from the Alexandria database"}, "values": {"plasma_frequency_eV": 4.41, "rms_fermi_velocity_1e5_m_per_s": 6.25, "resistivity_times_mean_free_path_1e-16_ohm_m2": 17.2, "lowest_plasma_frequency_eV": 3.81, "highest_plasma_frequency_eV": 4.71, "resistivity_times_mean_free_path_along_best_axis_1e-16_ohm_m2": 15.1, "resistivity_times_mean_free_path_along_worst_axis_1e-16_ohm_m2": 20.7}, "ground_state": {"method": "r²SCAN", "program": "dft", "energy_above_hull_meV_per_atom": 82, "magnetic_order": "none"}, "notes_on_the_results": {"notes": ["The plasma frequency is 4.71 eV along b, 4.66 along c and 3.81 along a, with a root mean square of 4.41. On their own k-mesh, these sums have 0.45 states per eV and atom at the Fermi level.", "The resistivity times λ is 15.1 × 10⁻¹⁶ Ω m² along c, 16.6 along b and 20.7 along a, with a harmonic mean of 17.2."]}, "run_times": {"this_property": ["r²SCAN single point with band energies, 6 runs (5 atoms, 400 k-points): from 8 s (bands at 132 k-points) to 31 s (bands at 320 k-points) on 4 vCPUs, summing to 95 s.", "r²SCAN single point with band energies, 4 runs (5 atoms, 400 k-points): from 10 s (bands at 1,955 k-points) to 17 s (bands at 774 k-points) on 16 vCPUs (AMD EPYC), summing to 56 s.", "BoltzTraP2, band interpolation and Boltzmann transport, 4 runs (5 atoms, 4 bands): from 10 s (132 irreducible k-points) to 20 s (1,955 irreducible k-points) on 4 vCPUs (Intel Xeon), summing to 51 s.", "BoltzTraP2, band interpolation and Boltzmann transport (5 atoms, 4 bands, 5,313 irreducible k-points): 1.8 min on 32 vCPUs (AMD EPYC).", "Together these used 82 vCPU-minutes."]}}